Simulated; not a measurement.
{"fragment": "SiH3SiH2", "formula": "Si2H5", "covered_by": "I*, 8 in the cell, or 5.2 a nm²", "face": "NbSi₂(10-12)", "about": "Part of a network of reactions for the thermal atomic layer deposition of NbSi2 on itself. The slab was cut from the crystal at rev-vdW-DF2's lattice (a = 4.810, c = 6.607 Å), and is 7.6 Å thick, with its lowest 52% of atoms held and Si outermost. In rev-vdW-DF2 it had the lowest surface energy, by only 1 to 3%, of 24 endings of 6 low-index faces that aren't polar, each in its smallest cell, at chemical potentials midway between those of the film's equilibria with its two neighbouring solids. In rev-vdW-DF2's tests of this slab with Cl, CO and an adatom, a finer k-mesh than the energies' moved an energy of adsorption by up to 0.006 eV (0.5%), a wider cell (where the site was the same) by 0.01 eV (1.0%), and more held layers by 0.03 eV (2.5%), where the percentages are of those energies' mean size.", "method": "Plane-wave PAW DFT in our DFT code. rev-vdW-DF2 made the structures and vibrations, from starts that learned potentials proposed, and r²SCAN+rVV10, optB88-vdW and RPBE are single points on those structures. optB88-vdW is close kin to rev-vdW-DF2, so their agreement shows little. RPBE has no dispersion, so it binds large fragments too weakly, to the slab and to each other. A star marks what is adsorbed. Energies are electronic, with no zero-point energy unless they say so. PET-MAD ran with D3 dispersion. The slab is Nb27Si60, with its lowest 45 atoms held, in a cell of 1.53 nm² by 25 Å, with a dipole correction. Its k-mesh is 2×2 shifted for structures and 3×3 shifted for energies, which are extrapolated from a Gaussian smearing of 0.2 eV. Each energy had a search for lower electronic states. rev-vdW-DF2's also tested for a magnet, and the other methods have spin only where it found one. In a bond or a structure the slab's atoms are marked (s) and the layer's (l), and z is from the slab's highest atom under the layer alone. Atoms count as bonded within 1.22 times the sum of their covalent radii plus 0.1 Å, and hollows of different stacking aren't told apart. Wavenumbers are with the slab held still, so by the reduced mass the stretch of a bond to one of its atoms is too low, by up to about half where that atom is much the lighter. The layer is held still too, so the stretch of a heavy atom's bond to one of its light atoms can be several times too low. The layer's copies are spectators, and whatever the equation names is added to them. Every structure has that same count, which stay whole on the slab but are arranged anew, and its energy is taken against the layer alone, as its own search arranged it, which needn't be the lowest way. What is added can squeeze the spectators into the rest of a small cell, which can cost more than on a wide face at this coverage. Only a metal atom that is added, bare or in a complex, may bond to spectators, and not if one of its ligands is their like. Any other bond to one counts as another species, and so as another step. Whether such a layer would form, or last at a process's temperature, isn't tested here.", "the_layer_alone_in_rev-vdW-DF2": {"copies_by_their_bonds": {"I to 1 Nb and 1 Si": 6, "I to 1 Si": 2}}, "known_errors": ["Against 9 binding energies of H, O and small molecules on Ru, Rh and Ir, derived from measurements, the mean absolute error was 0.33 eV (29% of the mean size) in rev-vdW-DF2, 0.49 (43%) in r²SCAN+rVV10, 0.33 (29%) in optB88-vdW and 0.29 (25%) in RPBE. In rev-vdW-DF2, all of them were too strong. RPBE's error is mostly that of NH₃ and two alkanes, which it binds too weakly or not at all. In rev-vdW-DF2, 7 differences between them of over 0.2 eV (0.61 on average) were 25% off, and 100% had the right sign. So rev-vdW-DF2 missed our pass mark (0.2 eV and 25%, with differences under 50% off and 85% right in sign). Trends between faces are barely tested. No measured case had a halogen, a precursor or a large ligand, or was on Mo or a compound.", "That check is of clean faces. Among spectators only two values were checked, water's binding among O on Ru and CO's barrier to burning among O on Rh (with 0.44 of a layer, against the measured 0.5), and the mean absolute error was 0.18 eV (20% of the mean size) in rev-vdW-DF2, 0.33 (37%) in r²SCAN+rVV10, 0.18 (21%) in optB88-vdW and 0.27 (30%) in RPBE. These are too few for a pass.", "A lower arrangement may exist. A fragment that is no step's reactant has seldom had such a start.", "Of 161 random states and tops on covered faces, a search twice as long from another seed found one lower by over 0.1 eV for 29 (18%), by 1.12 eV at most, and only a higher one for 25. It found one for 1 of the 2 that had none.", "In 14 random cases with no spin in the narrower cells, VASP's r²SCAN+rVV10 gave the saddles' heights over their two ends within 0.008 eV of this program's on average (1.0% of their mean size), and 0.04 eV at worst."], "search": "The learned potential PET-MAD relaxed 118 starts, and then 64 changes to the lowest. One more had DFT's state on the clean face, held while the spectators settled. Some were set aside, as it bonded to a spectator (17 starts); a spectator rose out of contact with the slab (2 starts); it broke up (2 starts). Another learned potential relaxed the lowest again. DFT relaxed 6 of the proposed structures.", "reaction": "2 SiH4(g) → SiH3SiH2* + 1.5 H2(g)", "its_energy_eV": {"covered": {"rev-vdW-DF2": -0.74, "r²SCAN+rVV10": -0.71, "optB88-vdW": -0.77, "RPBE": 0.11, "range": "0.88 eV, 151% of their mean size (0.06 eV without RPBE)", "signs": "differ, but only by RPBE's"}, "clean": {"rev-vdW-DF2": -1.43, "r²SCAN+rVV10": -1.53, "optB88-vdW": -1.04, "RPBE": -0.49}}, "rise_from_the_clean_face_eV": {"rev-vdW-DF2": 0.7, "r²SCAN+rVV10": 0.82, "optB88-vdW": 0.27, "RPBE": 0.6, "range": "0.55 eV, 92% of their mean size (0.55 eV without RPBE)", "signs": "agree"}, "in_rev-vdW-DF2": {"bonded": "Si to 1 Nb and 1 Si; H to 1 Nb", "bonded_on_the_clean_face": "Si to 1 Nb and 2 Si; H to 1 Nb (×3); Si to 2 Nb and 2 Si", "bonds_to_the_slab_Å": {"Si1–Si(s)": [2.31], "Si1–Nb(s)": [2.94], "H3–Nb(s)": [2.05]}, "own_bonds_Å": {"Si1–H2": 1.49, "Si1–H3": 1.6, "Si1–Si4": 2.36, "Si4–H5": 1.5, "Si4–H6": 1.49, "Si4–H7": 1.49}, "bader_charge_e": -0.12, "bader_charges_e": {"Si1": 1.0, "H2": -0.63, "H3": -0.62, "Si4": 2.06, "H5": -0.64, "H6": -0.65, "H7": -0.65}, "work_function_eV": {"the_layer_alone": 4.75, "with_it": 4.85}, "wavenumbers_cm-1": "50 89 132 164 188 262 405 449 492 506 659 717 834 902 915 1062 1531 2133 2143 2159 2167", "to_the_nearest_spectators_Å": ["H2–I(l) 2.84", "H3–I(l) 3.57", "Si4–I(l) 3.62"], "structure_Å": "Si1 0.00 0.00 1.26; H2 -1.41 0.50 1.30; H3 -0.21 -1.51 0.76; Si4 0.70 -0.17 3.50; H5 -0.51 0.17 4.30; H6 1.78 0.81 3.80; H7 1.15 -1.55 3.85; Nb(s) 0.17 -1.51 -1.26; Si(s) 1.05 1.06 -0.51; I(l) -4.01 0.47 2.45; I(l) 0.54 -4.83 1.83; I(l) 3.73 -1.17 1.79"}, "doubts": ["Some of these results are doubtful; see the notes after them."], "notes_on_the_results": {"doubts": ["In rev-vdW-DF2 1 of 6 starts of SiH3SiH2* on the clean face didn't stay as they were. The lowest of those became SiH2SiH2* + H*, 0.20 eV above the given state, which may be short-lived."]}, "run_times": ["a search for a fragment's layers with the learned potential PET-MAD (103 atoms): 1,825 s on 16 vCPUs (AMD EPYC).", "anneals by molecular dynamics, and relaxations with a learned potential, and not DFT (95 atoms): 102 s on one shared H100.", "relaxations with a learned potential, and not DFT, 2 runs (95 to 102 atoms): 1 to 2 s each on one shared H100.", "rev-vdW-DF2 relaxation of a slab in our DFT code, 11 runs (95 to 102 atoms): 68 to 211 s each on 16 vCPUs (AMD EPYC, Intel Xeon).", "rev-vdW-DF2 single point on a slab in our DFT code, with a search for lower electronic states, 3 runs (95 to 102 atoms): 25 to 382 s each on 16 vCPUs (AMD EPYC, Intel Xeon).", "a search for a fragment's poses with the learned potential PET-MAD (94 atoms): 173 s on 16 vCPUs (AMD EPYC).", "a search for a fragment's poses among spectators with the learned potential PET-MAD (102 atoms): 552 s on 16 vCPUs (AMD EPYC).", "a search for spectators' places around a held fragment with the learned potential PET-MAD (102 atoms): 226 s on 16 vCPUs (Intel Xeon).", "r²SCAN+rVV10 single point on a slab in our DFT code, with a search for lower electronic states, 2 runs (95 to 102 atoms): 170 to 197 s each on 16 vCPUs (AMD EPYC, Intel Xeon).", "optB88-vdW single point on a slab in our DFT code, with a search for lower electronic states, 2 runs (95 to 102 atoms): 76 to 81 s each on 16 vCPUs (AMD EPYC, Intel Xeon).", "RPBE single point on a slab in our DFT code, with a search for lower electronic states, 2 runs (95 to 102 atoms): 53 to 66 s each on 16 vCPUs (AMD EPYC, Intel Xeon).", "rev-vdW-DF2 force constants of an adsorbate by finite differences in our DFT code, 2 runs (102 atoms): 274 to 339 s each on 16 vCPUs (AMD EPYC)."]}